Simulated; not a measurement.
{"formula": "Li3CoH6", "space_group": "C2/m", "property": "spin–orbit splittings at the band edges", "method": {"name": "r²SCAN with spin–orbit coupling", "program": "dft", "known_error": "In our tests on 11 semiconductors with no atom heavier than tellurium, r²SCAN's split-off energies were typically 5% under the measured ones (in Carrier and Wei, arXiv:cond-mat/0403409), while its gaps are usually too narrow, and its spin splittings have had only one test against measurement (Sakano et al., arXiv:1205.3005)."}, "notes": ["The bands, and so the gap, were made self-consistent with spin–orbit coupling, with no atom moved.", "The crystal has an inversion, which with time reversal keeps every level twofold, so no band's spins are split.", "Coordinates of k are in the reciprocal axes of the conventional cell.", "The remaining notes are on the crystal's structure and ground state.", "The gap in r²SCAN is typically 20 to 30% too narrow, by our tests."], "caution": "The crystal's structure or ground state is in some doubt; see the notes after the results.", "values": {"r²SCAN_gap_without_the_coupling_eV": 2.91, "r²SCAN_gap_with_the_coupling_eV": 2.88, "valence_top_at": "zone-boundary point k = (0.5, 0.5, −0.5)", "conduction_bottom_at": "zone-boundary point k = (0.5, 0.5, −0.5)", "valence_spin_splitting_meV": 0, "valence_spin_splitting_coefficient_α_eV_Å": 0, "conduction_spin_splitting_meV": 0, "conduction_spin_splitting_coefficient_α_eV_Å": 0}, "structure": {"cell": {"a": 7.988, "b": 4.626, "c": 4.647, "beta": 124.48}, "sites": [["Li", "2a", 0, 0, 0], ["Li", "4i", 0.2453, 0, 0.7333], ["Co", "2d", 0, 0.5, 0.5], ["H", "4i", 0.279, 0, 0.1895], ["H", "8j", 0.0492, 0.2695, 0.3267]], "relaxed_in": "r²SCAN", "starting_structure": "a calculated one from the Alexandria database"}, "ground_state": {"method": "r²SCAN", "program": "dft", "energy_above_hull_meV_per_atom": 25, "magnetic_order": "none"}, "notes_on_the_results": {"notes": ["Without the coupling, neither edge is a threefold level that lies clear of the other bands, so no split-off energy is given.", "The remaining notes are on the crystal's structure and ground state.", "The crystal lies 25 meV per atom above another structure of this formula, one from our own calculations in space group P-31c."]}, "run_times": {"this_property": ["r²SCAN+SOC single point with band energies (10 atoms, 5×5×5 k-mesh, with a search for the band edges over many further k-points): 4 s on 16 vCPUs (AMD EPYC)."]}}